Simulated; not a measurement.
{"formula": "Sc3AlGe2", "space_group": "Immm", "property": "optical response and colour of a metal", "method": {"name": "r²SCAN", "program": "dft", "known_error": "In our tests on 21 metals, its reflectance near 633 nm missed the measured one by 4 percentage points in the median, but by 19 to 28 in copper, TiN and AuAl₂, and in an earlier test by 38 in VN."}, "notes": ["The spectrum is that of independent particles, without local fields or spin–orbit coupling. The free electrons' damping isn't calculated, but taken as 0.1 eV. The transitions between bands are smeared by 0.1 eV, and their lifetimes, which would smooth peaks and dips, are left out.", "A reflectance is a flat surface's at normal incidence, and the colour is that of its mirror reflection in daylight. They and ε are means over polarisations. The film is free-standing and has that mean ε, and the sunlight is AM1.5G. The sphere is far smaller than the wavelength, and a value for a range is a mean over photon energy. The dip is the lowest clear local minimum from 390 to 750 nm, and its place is only rough.", "The lowest plasmon is taken as the first energy at which ε₁ rises through zero with an ε₂ under 2, or under 5 if that zero is sharp. The strongest peak of energy loss can lie far higher. Over 8 eV ε₁ often grazes zero, so the plasmon can be many eV wide, and another zero could have counted. Its energy hasn't been tested against measurement."], "values": {"unscreened_plasma_energy_of_free_electrons_eV": 3.17, "least_unscreened_plasma_energy_over_polarisations_eV": 2.11, "polarisation_of_plasmon_and_onset": "along a", "lowest_plasmon_eV": 15.74, "interband_onset_eV": null, "reflectance_percent": {"450 nm": 43, "550 nm": 42, "633 nm": 47, "650 nm": 48}, "permittivity_at_633_nm": {"ε1": 3.2, "ε2": 16}, "dip_in_reflectance": {"wavelength_nm": 500, "reflectance_percent": 40}, "interband_ε2": {"0.5 eV": 21, "0.75 eV": 23, "1 eV": 22, "1.25 eV": 18, "1.5 eV": 19, "2 eV": 16, "3 eV": 14, "5 eV": 10}, "colour_CIELAB": {"L*": 72, "a*": 5, "b*": 0, "C*": 5}, "sunlight_absorbed_by_an_opaque_piece_percent": 52, "daylight_through_a_10_nm_film_percent": 33, "width_of_hyperbolic_range_eV": 0.0, "absorption_of_a_small_sphere_in_water_um2_per_um3": {"400 to 700 nm": 14, "700 to 1350 nm": 5.6}, "mean_interband_ε2_from_800_to_2500_nm": 21}, "structure": {"cell": {"a": 3.919, "b": 4.084, "c": 14.422}, "sites": [["Sc", "2a", 0, 0, 0], ["Sc", "4j", 0.5, 0, 0.1735], ["Al", "2c", 0.5, 0.5, 0], ["Ge", "4j", 0.5, 0, 0.3651]], "relaxed_in": "r²SCAN", "starting_structure": "a calculated one from the Alexandria database"}, "ground_state": {"method": "r²SCAN", "program": "dft", "energy_above_hull_meV_per_atom": 38, "magnetic_order": "none"}, "notes_on_the_results": {"notes": ["The free electrons' plasma energy is 3.17 eV (4.2 along a, 2.8 along b and 2.1 along c). The plasmon is given for light polarised along a, where the crystal conducts best. That polarisation's ε₁ first rises through zero at 0.90 eV, but with an ε₂ of 17 that is too damped to count as a plasmon. The lowest zero that is sharp, or has little loss, is the plasmon at 15.74 eV.", "Up to 8 eV, the mean ε₂ of the transitions between bands has local peaks of 22 at 1.6 eV and 15 at 2.9 eV. For light polarised along a, the ε₂ of the transitions between bands is already over 1 at 0.3 eV, the lowest energy that is looked at, so no onset is given. A clear window, in which it stays under 1 just above the plasmon, is looked for only where the plasmon lies under 5 eV.", "At 633 nm, by axis, ε is 3.5 + 12i along a, 8.3 + 16i along b and −2.1 + 19i along c. Depending on the polarisation, it reflects 42% along a, 45% along b and 55% along c, a contrast of 13 points.", "The absorption of a small sphere of it in water has no strong, clear peak between 0.5 and 5 eV, but rises to 48 μm² per μm³ by 5 eV. The sphere's plasmon needs ε₁ near −3.5 and a small ε₂.", "From 4.50 eV to 5.63 eV, ε₁ is negative for one polarisation and positive for another, and that is the widest of several such stretches. But to count as hyperbolic it has to be larger in size than ε₂ in both, and no such range is 0.05 eV wide. Within that stretch it comes nearest at 4.73 eV, where ε is −2.1 + 14i along a, 1.7 + 11i along b and −0.12 + 12i along c."]}, "run_times": {"this_property": ["r²SCAN single point with independent-particle optics (6 atoms, 512 k-points, 83 bands, k·p interpolation between the k-points): 66 s on 4 vCPUs (AMD EPYC)."]}}